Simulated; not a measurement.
{"step": "Ru(C2H4)Cl3* → RuCl3* + C2H4*", "face": "Ru(0001)", "about": "Part of a network of reactions for the thermal atomic layer deposition of Ru on itself. The slab was cut from the crystal at rev-vdW-DF2's lattice (a = 2.711, c = 4.276 Å), and is 6.4 Å thick, with its lowest 50% of atoms held. In rev-vdW-DF2's tests of this slab with Cl, CO and an adatom, a finer k-mesh than the energies' moved an energy of adsorption by up to 0.01 eV (0.5%), a wider cell (where the site was the same) by 0.01 eV (0.6%), and more held layers by 0.07 eV (3.3%), where the percentages are of those energies' mean size.", "method": "Plane-wave PAW DFT in our DFT code. rev-vdW-DF2 made the structures and vibrations, from starts that learned potentials proposed, and r²SCAN+rVV10, optB88-vdW and RPBE are single points on those structures. optB88-vdW is close kin to rev-vdW-DF2, so their agreement shows little, and RPBE has no dispersion, so it binds large fragments too weakly. A star marks what is adsorbed. Each fragment is alone in its cell on a clean face, where a film that grows is crowded and rough. Energies are electronic, with no zero-point energy unless they say so. The slab is Ru64, with its lowest 32 atoms held, in a cell of 1.02 nm² by 22.5 Å, with a dipole correction. Its k-mesh is 2×2 shifted for structures and 3×3 shifted for energies, which are extrapolated from a Gaussian smearing of 0.2 eV. Each energy had a search for lower electronic states. rev-vdW-DF2's also tested for a magnet, and the other methods have spin only where it found one. Wavenumbers are with the slab held still, so by the reduced mass the stretch of a bond to one of its atoms is too low, by up to about half where that atom is much the lighter. Reactants and products are each at their lowest found, and apart, from runs that aren't among those timed here. Atoms count as bonded within 1.22 times the sum of their covalent radii plus 0.1 Å, and hollows of different stacking aren't told apart.", "search": "The learned potential PET-MAD began 32 scans, and refined the lowest, which it also tried at 24 other places. Another learned potential climbed from 32 copies of the lowest tops. DFT tried 2 of the lowest paths, and a lower one may exist. Moves between sites and conformers are taken to be faster than the step. One calculator jumped between all these structures, which is the likely cause of any warning on its trajectory's energy.", "known_errors": ["Against 15 barriers of small molecules on Ru, Rh, Ir and NiAl, derived from measurements (three are those of functionals that match molecular beams, one of them RPBE), the mean absolute error was 0.41 eV (46% of the mean size) in rev-vdW-DF2, 0.50 (55%) in r²SCAN+rVV10, 0.35 (39%) in optB88-vdW and 0.16 (18%) in RPBE. On average rev-vdW-DF2 put the 7 from the gas 0.56 eV (77%) too low, the 5 splittings on the surface 0.29 eV (31%) too low and the 3 recombinations 0.28 eV (22%) too high. In rev-vdW-DF2, 29 differences between them of over 0.2 eV (0.87 on average) were 58% off, and 86% had the right sign. So rev-vdW-DF2 missed our pass mark (0.2 eV and 25%, with differences under 50% off and 85% right in sign). RPBE met it. Trends between faces are barely tested. No measured case had a halogen, a precursor or a large ligand, or was on Mo or a silicide.", "In all 26 whole reactions that were checked against tabulated enthalpies (of metal halides, carbonyls and RuO₄), all four methods put the way from the gaseous precursor to the film too far uphill, by a mean 1.6 to 1.9 eV a molecule (47% to 57% of the mean size). Their spread doesn't show this error, and how it's shared among the steps is unknown.", "A random 162 steps were searched again on PET-MAD alone, about three times as hard and from another seed. In rev-vdW-DF2 its top was over 0.1 eV lower (about 14% of a typical barrier) in 24, and that much higher in 11. Only 10 of the lower ones were converged saddles that lead to the products, and those were at most 0.5 eV lower.", "As a test of the program alone, VASP made r²SCAN+rVV10 single points on the same structures for 1099 steps of smaller fragments without spin. Its barriers differed from our DFT code's by a mean 0.004 eV (0.6% of their mean size), and by at most 0.03."], "outcome": "The top is a saddle that was converged on DFT's forces, with a negative curvature along its mode. DFT relaxations from its two sides gave the structures before and after it. Those could stop at 0.05 eV/Å, so either may be a shelf and no true minimum.", "top_above_the_reactants_eV": {"rev-vdW-DF2": 0.55, "r²SCAN+rVV10": 0.58, "optB88-vdW": 0.55, "RPBE": 0.58, "range": "0.03 eV, 5% of their mean size (0.03 eV without RPBE)"}, "reaction_energy_eV": {"rev-vdW-DF2": 0.3, "r²SCAN+rVV10": 0.4, "optB88-vdW": 0.32, "RPBE": 0.2, "range": "0.20 eV, 66% of their mean size (0.10 eV without RPBE)", "signs": "agree"}, "rates": {"about": "By transition-state theory, at kT/h over the highest in free energy of the top and the two sides, with no tunnelling, diffusion or count of equivalent paths. Where two fragments meet, a constant is per site, and is to be multiplied by both coverages. The adsorbate's atoms vibrate harmonically on a rigid slab, with imaginary modes and those under 50 cm⁻¹ raised to that, which understates the entropy of what is loosely bound.", "°C": [200, 300, 400], "forward": {"rev-vdW-DF2_zero_point_change_to_the_top_eV": -0.04, "rev-vdW-DF2_prefactor_over_the_top_at_300_°C_per_s": "1.1e+13", "log10_rate_constant_per_s": {"rev-vdW-DF2": [7.5, 8.5, 9.2], "r²SCAN+rVV10": [7.2, 8.3, 9.0], "optB88-vdW": [7.5, 8.5, 9.2], "RPBE": [7.2, 8.3, 9.0], "range": [0.3, 0.2, 0.2], "range_without_RPBE": [0.3, 0.2, 0.2]}}, "backward": {"rev-vdW-DF2_zero_point_change_to_the_top_eV": -0.01, "rev-vdW-DF2_prefactor_over_the_top_at_300_°C_per_s": "1.0e+12", "log10_rate_constant_per_s": {"rev-vdW-DF2": [9.4, 9.9, 10.2], "r²SCAN+rVV10": [10.2, 10.5, 10.8], "optB88-vdW": [9.6, 10.0, 10.3], "RPBE": [8.0, 8.7, 9.2], "range": [2.2, 1.8, 1.6], "range_without_RPBE": [0.8, 0.6, 0.6]}}}, "in_rev-vdW-DF2": {"apart": {"Ru(C2H4)Cl3*": "Ru to 3 Ru; C to 3 Ru; Cl to 2 Ru (×2); Cl to 1 Ru", "RuCl3*": "Ru to 3 Ru; Cl to 1 Ru (×2); Cl to 2 Ru", "C2H4*": "C to 2 Ru (×2); H to 1 Ru (×2)"}, "along_the_path": {"before": {"eV_against_the_top_on_the_structures_mesh": -0.54, "parting_Ru1–C2_Å": 2.1, "bonded": "Ru to 3 Ru; C to 3 Ru; Cl to 2 Ru (×2); Cl to 1 Ru"}, "top": {"eV_against_the_top_on_the_structures_mesh": 0.0, "parting_Ru1–C2_Å": 2.83, "bonded": "Ru to 3 Ru; C to 1 Ru; C to 2 Ru; H to 1 Ru; Cl to 2 Ru (×2); Cl to 1 Ru"}, "after": {"eV_against_the_top_on_the_structures_mesh": -0.3, "parting_Ru1–C2_Å": 2.87, "bonded": "Ru to 3 Ru; C to 2 Ru (×2); H to 1 Ru (×2); Cl to 3 Ru; Cl to 2 Ru; Cl to 1 Ru"}}, "at_the_top": {"bonds_to_the_slab_Å": {"Ru1–Ru(s)": [2.31, 2.77, 3.1], "C2–Ru(s)": [2.15], "C5–Ru(s)": [2.21, 2.28], "H6–Ru(s)": [1.93], "Cl8–Ru(s)": [2.52, 2.54], "Cl9–Ru(s)": [2.53, 2.53], "Cl10–Ru(s)": [2.44]}, "own_bonds_Å": {"C2–C5": 1.45, "C5–H6": 1.16, "Ru1–Cl8": 2.58, "Ru1–Cl9": 2.38, "Ru1–Cl10": 2.37}, "bader_charge_e": -1.19, "bader_charges_e": {"Ru1": 0.49, "C2": -0.18, "C5": -0.23, "Cl8": -0.45, "Cl9": -0.46, "Cl10": -0.47}, "work_function_eV": {"clean": 5.3, "with_it": 4.66}, "d_band_centre_of_the_bonded_atoms_when_clean_eV": -1.46, "largest_move_of_a_slab_atom_Å": 0.26, "wavenumbers_cm-1": "131i 43 68 84 110 131 134 176 185 188 193 202 236 245 279 357 419 628 734 815 939 1061 1091 1101 1354 1384 2356 2635 2860 3015", "structure_Å": "Ru1 0.00 0.00 2.07; C2 -2.21 1.77 2.13; H3 -1.85 1.13 2.95; H4 -3.33 1.69 2.10; C5 -1.64 3.09 1.92; H6 -2.43 3.94 1.94; H7 -0.78 3.40 2.52; Cl8 1.96 -1.66 2.14; Cl9 -1.60 -1.77 2.16; Cl10 1.58 1.71 2.49; Ru(s) 0.26 -0.67 -0.13; Ru(s) -1.17 1.73 0.24; Ru(s) 1.62 1.70 0.06; Ru(s) -2.44 4.04 0.02; Ru(s) 1.61 -2.99 0.02; Ru(s) 2.98 -0.71 0.01; Ru(s) -1.12 -3.02 0.02; Ru(s) -2.49 -0.72 0.03"}}, "notes": ["Past the top further bonds part, to give RuCl2* + C2H4* + Cl*, so the path doesn't end at the equation's products, and any backward rate follows only from detailed balance."], "run_times": ["a search for a fragment's poses with the learned potential PET-MAD (74 atoms): 447 s on 16 vCPUs (AMD EPYC).", "a search for a step's saddles with the learned potential PET-MAD (74 atoms): 2,042 s on 16 vCPUs (AMD EPYC).", "rev-vdW-DF2 search for a saddle and its ends in our DFT code, with the learned potential PET-MAD choosing the steps, 2 runs (74 atoms): 1,039 to 2,704 s each on 16 vCPUs (Intel Xeon).", "rev-vdW-DF2 relaxation of a slab in our DFT code (64 atoms): 29 s on 16 vCPUs (AMD EPYC).", "rev-vdW-DF2 single point on a slab in our DFT code, with a search for lower electronic states, 3 runs (64 to 74 atoms): 16 to 318 s each on 16 vCPUs (AMD EPYC).", "r²SCAN+rVV10 single point on a slab in our DFT code, with a search for lower electronic states, 2 runs (64 to 74 atoms): 130 to 609 s each on 16 vCPUs (AMD EPYC, Intel Xeon).", "optB88-vdW single point on a slab in our DFT code, with a search for lower electronic states, 2 runs (64 to 74 atoms): 32 to 51 s each on 16 vCPUs (AMD EPYC).", "RPBE single point on a slab in our DFT code, with a search for lower electronic states, 2 runs (64 to 74 atoms): 24 to 37 s each on 16 vCPUs (AMD EPYC).", "searches for saddles and their ends with a learned potential, and not DFT (74 atoms): 27 s on one shared H100.", "rev-vdW-DF2 force constants of an adsorbate by finite differences in our DFT code, 2 runs (74 atoms): 399 to 735 s each on 16 vCPUs (AMD EPYC, Intel Xeon)."]}